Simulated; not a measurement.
{"formula": "TaNi2Ir", "space_group": "Amm2", "property": "relaxed structure and formation energy", "method": {"name": "r²SCAN", "program": "dft", "known_error": "On alloys and other crystals with few anions or none in our tests, it missed measured formation enthalpies by 0.05 eV per atom and volumes by 1.5% on average. Its competing phases and elements may have used any of our builds. Put on one zero, their energies agreed within 0.13 meV per atom in nine of ten, but about one magnetic run in fifty ended in another state."}, "notes": ["A learned potential took the relaxation's first steps, and DFT finished it. No distortion of lower symmetry was looked for, except any that an order of spins or orbitals brings, so the crystal may be unstable against one.", "The values with spin–orbit coupling rest on a further run, with no atom moved. All the others leave it out.", "The hull is built from a list of measured and predicted phases of these elements, in the same method. Most of those were relaxed by a learned potential and then loosely by DFT, which in a few left the potential's cell as it was.", "In our tests the cohesive energies of 22 transition metals missed by 0.4 eV per atom on average, and a compound carries its elements' errors in proportion.", "The states at the Fermi level are averaged over about 0.1 eV.", "A label such as Ta1 counts that element's sites, in the structure's order.", "The formation energy is relative to bcc Ta, ferromagnetic fcc Ni and fcc Ir."], "values": {"formation_energy_eV_per_atom": -0.48, "energy_above_hull_meV_per_atom": 16, "cohesive_energy_eV_per_atom": 6.58, "band_gap_eV": 0.0, "states_at_fermi_level_per_eV_per_atom": 0.28, "unenhanced_sommerfeld_coefficient_mJ_per_K2_per_mol_of_atoms": 0.67, "density_g_per_cm3": 15.54, "volume_Å3_per_atom": 13.11, "magnetic_order": "none", "formation_energy_with_spin_orbit_eV_per_atom": -0.486, "band_gap_with_spin_orbit_eV": 0.0, "states_at_fermi_level_with_spin_orbit_per_eV_per_atom": 0.28, "dimensions_of_bonding": 3, "is_polar": true, "nearest_neighbours_Å": {"Ni–Ir": 2.57, "Ni–Ni": 2.58, "Ta–Ni": 2.59, "Ta–Ir": 2.62}, "neighbours": {"Ta1": "8 Ni (2 at 2.59, 2 at 2.64 and 4 at 2.70 Å) and 4 Ir at 2.67 Å [anticuboctahedron]", "Ta2": "4 Ir (2 at 2.62 and 2 at 2.68 Å) and 8 Ni (6 at 2.65 and 2 at 2.70 Å) [anticuboctahedron]", "Ni1": "4 Ir at 2.61 Å, 4 Ni (2 at 2.62 and 2 at 2.67 Å) and 4 Ta (2 at 2.65 and 2 at 2.70 Å) [anticuboctahedron]", "Ni2": "4 Ir (2 at 2.57 and 2 at 2.72 Å), 4 Ni at 2.59 Å and 4 Ta (2 at 2.64 and 2 at 2.70 Å) [anticuboctahedron]", "Ni3": "6 Ni at 2.58 to 2.83 Å, 4 Ta (1 at 2.59, 2 at 2.65 and 1 at 2.70 Å) and 2 Ir at 2.62 Å [anticuboctahedron]", "Ir": "6 Ni at 2.57 to 2.72 Å, 2 Ir at 2.60 and 2.81 Å and 4 Ta (1 at 2.62, 2 at 2.67 and 1 at 2.68 Å) [anticuboctahedron]"}, "shortest_distances_of_other_pairs_Å": {"Ta–Ta": 3.67}, "lowest_mixture_of_other_formulas": [{"formula": "TaNi3", "space_group": "I4/mmm", "share_of_atoms": 0.667, "formation_energy_eV_per_atom": -0.341, "structure_is_from": "the Materials Project"}, {"formula": "TaIr3", "space_group": "Pm-3m", "share_of_atoms": 0.333, "formation_energy_eV_per_atom": -0.751, "structure_is_from": "the Materials Project"}], "energy_above_that_mixture_meV_per_atom": -2}, "structure": {"cell": {"a": 4.261, "b": 5.409, "c": 9.1}, "sites": [["Ta", "2a", 0, 0, 0], ["Ta", "2b", 0.5, 0, 0.3279], ["Ni", "2a", 0, 0, 0.5018], ["Ni", "2b", 0.5, 0, 0.829], ["Ni", "4d", 0, 0.2388, 0.7527], ["Ir", "4e", 0.5, 0.2401, 0.5851]], "relaxed_in": "r²SCAN", "before_relaxation": {"source": "a calculated one, made by putting other elements into a structure from the Materials Project or the Crystallography Open Database and relaxing it with the learned potential PET-OMat", "space_group": "Amm2", "cell": {"a": 4.288, "b": 5.444, "c": 9.186}, "sites": [["Ta", "2a", 0, 0, 0], ["Ta", "2b", 0.5, 0, 0.3291], ["Ni", "2a", 0, 0, 0.5003], ["Ni", "2b", 0.5, 0, 0.8284], ["Ni", "4d", 0, 0.2395, 0.7533], ["Ir", "4e", 0.5, 0.2412, 0.5851]]}}, "notes_on_the_results": {"notes": ["The crystal lies 16 meV per atom above another structure of this formula, one from OQMD in space group Cmcm. That structure has a formation energy of −0.496 eV per atom and 13.0 Å³ per atom, and is listed with 8 atoms in its primitive cell. On its own mesh of k-points, that structure's gap is zero in r²SCAN.", "The relaxed crystal is itself among the listed phases, one built by analogy with a form of TaCoNi₂.", "No lower state came from starting with parallel spins.", "Its electrons could fill whole bands, but these overlap the next by at least 0.72 eV."]}, "run_times": {"relaxation_and_ground_state": ["The learned potential PET-OMat, first guess at the structure, which DFT may not use (8 atoms): 8 s on 4 vCPUs (Intel Xeon).", "r²SCAN single point, 5 runs (8 atoms): from 13 s (96 k-points, spin-polarised) to 30 s (864 k-points) on 4 vCPUs (AMD EPYC), summing to 96 s.", "r²SCAN relaxation (8 atoms, 360 k-points, 6 steps): 13 s on 16 vCPUs (AMD EPYC).", "r²SCAN single point with band energies (8 atoms, 420 k-points, bands at 325 k-points): 19 s on 16 vCPUs (AMD EPYC).", "r²SCAN single point with density of states (8 atoms, 216 k-points, 1,728-point k-mesh for the density of states): 13 s on 16 vCPUs (AMD EPYC).", "r²SCAN+SOC single point with density of states (8 atoms, 216 k-points, 1,728-point k-mesh for the density of states): 47 s on 16 vCPUs (AMD EPYC).", "Together these used 31 vCPU-minutes."]}}